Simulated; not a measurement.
{"formula": "BaB6", "space_group": "Pm-3m", "property": "relaxed structure and ground state", "method": {"name": "LDA", "program": "dft", "in_general": "The crystal is relaxed with density functional theory in a plane-wave PAW code, using LDA, the local density approximation, with spin. DFT starts from a learned potential's guess (PET-MAD or PET-OMat) where that lies near the starting structure, and from the starting structure too where the guess goes far. A few collinear magnetic orders are tried wherever a moment survives, and the relaxation keeps the starting symmetry unless such an order lowers it. All this is at 0 K, for perfectly ordered crystals, without zero-point energy, spin–orbit coupling, a Hubbard U or long-range dispersion forces.", "caveats": ["Its PAW files were made for PBE, and in tests two programs' LDA formation energies typically differed by 0.01 eV per atom, and by 0.02 in oxides."]}, "values": {"volume_Å3_per_atom": 10.64, "density_g_per_cm3": 4.51, "formation_energy_eV_per_atom": -0.45, "band_gap_eV": 0.0, "magnetic_order": "none"}, "structure": {"cell": {"a": 4.207}, "sites": [["Ba", "1a", 0, 0, 0], ["B", "6f", 0.2048, 0.5, 0.5]], "relaxed_in": "LDA", "starting_structure": "a measured one from the Crystallography Open Database", "before_relaxation": {"space_group": "Pm-3m", "cell": {"a": 4.268}, "sites": [["Ba", "1a", 0, 0, 0], ["B", "6f", 0.207, 0.5, 0.5]]}}, "measured": ["Measured at an unlisted temperature: a = 4.268 Å (Comptes Rendus Hebdomadaires des Seances de l'Academie des Sciences 234, 2621, 1952; COD 1009052). The relaxed volume is 4.2% smaller. In the measured cell, the relaxed fractional coordinates put every atom within 0.01 Å of its measured place."], "notes_on_the_results": {"notes": ["Relaxed BaB₆: space group Pm-3m, 7 atoms in the primitive cell, 10.64 Å³ per atom, 4.51 g/cm³", "Neighbours: Ba has 24 B at 3.10 Å. B has 5 B (1 at 1.72 and 4 at 1.76 Å) and 4 Ba at 3.10 Å.", "Formation energy: −0.450 eV per atom, from bcc Ba (space group Im-3m) and α-rhombohedral B (space group R-3m).", "Magnetism: no moments survive from a start with parallel spins.", "Band gap (LDA): none, as the valence and conduction bands overlap, by at least 0.08 eV. The density of states at the Fermi level, averaged over about 0.1 eV, is 0.04 per eV per atom."]}, "run_times": {"this_calculation": ["LDA single point, 5 runs (7 atoms): from 2 s (500 k-points) to 3 s (256 k-points, spin-polarised, light settings) on 4 vCPUs (Intel Xeon), summing to 13 s.", "LDA relaxation (7 atoms, 256 k-points, 5 steps): 11 s on 4 vCPUs (Intel Xeon).", "LDA single point with band energies, 4 runs (7 atoms, 686 k-points): from 2 s (bands at 28 k-points) to 6 s (bands at 342 k-points) on 4 vCPUs (Intel Xeon), summing to 18 s.", "Together these used 2.8 vCPU-minutes."]}}